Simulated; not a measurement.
{"formula": "Sc5Ru6Si", "space_group": "Immm", "property": "electric field gradients and quadrupole couplings", "method": {"name": "r²SCAN", "program": "dft", "known_error": "In our tests on 74 crystals, 83 quadrupole couplings of various elements lay typically 10% from the measured ones, and within 25% four times in five, though small ones can be far off."}, "notes": ["The gradients are for atoms at rest. Vzz is the tensor's principal value of largest size. A coupling is the size of eQVzz/h, for the isotope's tabulated quadrupole moment Q (Stone, IAEA, INDC(NDS)-0833, 2021). A site's number counts its element's sites in the structure's order."], "caution": "Some of these results are doubtful; see the notes after them.", "values": {"sites": {"Sc1": {"Vzz_1e21_V_per_m2": 1.19, "asymmetry": 0.03, "Vzz_axis": "along c", "isotope": "45Sc", "quadrupole_coupling_size_MHz": 6.31, "highest_NQR_line_MHz": 1.35}, "Sc2": {"Vzz_1e21_V_per_m2": -0.51, "asymmetry": 0.19, "Vzz_axis": "along c", "isotope": "45Sc", "quadrupole_coupling_size_MHz": 2.71, "highest_NQR_line_MHz": 0.578}, "Sc3": {"Vzz_1e21_V_per_m2": 0.14, "asymmetry": 0.49, "Vzz_axis": "along c", "isotope": "45Sc", "quadrupole_coupling_size_MHz": 0.745, "highest_NQR_line_MHz": 0.156}, "Ru1": {"Vzz_1e21_V_per_m2": -4.64, "asymmetry": 0.98, "isotope": "101Ru", "quadrupole_coupling_size_MHz": 51.6, "highest_NQR_line_MHz": 13.7}, "Ru2": {"Vzz_1e21_V_per_m2": -5.56, "asymmetry": 0.02, "isotope": "101Ru", "quadrupole_coupling_size_MHz": 61.9, "highest_NQR_line_MHz": 18.6}, "Si": {"Vzz_1e21_V_per_m2": 0.96, "asymmetry": 0.85}}}, "structure": {"cell": {"a": 4.437, "b": 6.314, "c": 13.298}, "sites": [["Sc", "2a", 0, 0, 0], ["Sc", "4i", 0, 0, 0.3375], ["Sc", "4j", 0.5, 0, 0.1675], ["Ru", "4h", 0, 0.2366, 0.5], ["Ru", "8l", 0, 0.2573, 0.16], ["Si", "2d", 0.5, 0, 0.5]], "relaxed_in": "r²SCAN", "starting_structure": "a calculated one from the Alexandria database"}, "ground_state": {"method": "r²SCAN", "program": "dft", "energy_above_hull_meV_per_atom": 19, "magnetic_order": "none"}, "notes_on_the_results": {"notes": ["At Sc3, a coarser mesh of k-points changes the gradient by 8%.", "At Ru1, Ru2 and Si, a coarser mesh of k-points may change the gradient by up to a quarter, or by 0.04 × 10²¹ V/m² where it is small.", "Where the asymmetry is near 1, Vzz's sign and axis say little."]}, "run_times": {"this_property": ["r²SCAN single point with electric field gradients (12 atoms, 1,080 k-points): 17 s on 16 vCPUs (AMD EPYC).", "r²SCAN single point with electric field gradients (12 atoms, 480 k-points): 39 s on 4 vCPUs (AMD EPYC).", "Together these used 7.1 vCPU-minutes."]}}